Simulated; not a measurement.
{"formula": "Ti4O", "space_group": "Pmmm", "property": "surface energy and work function", "of": {"face": "(0 0 1)", "terminations": ["Ti2O, with 2 Ti at 1.42 Å beneath it as cut", "2 Ti, with 2 Ti at 1.25 Å and Ti2O2 at 2.69 Å beneath it as cut"]}, "method": {"name": "r²SCAN on a slab", "program": "dft", "known_error": "In our r²SCAN tests, work functions were 0.2 eV too low on average and up to 0.7 (37 faces of 16 crystals), and five elements' mean surface energies within 21% of measurement; compounds' are untested."}, "notes": ["The surface stress is rough: in our test on one face of a metal, it went from 0.8 to 1.9 N/m with the mesh and the thickness.", "The cut breaks 54.4 Ti–Ti (2.85 to 3.04 Å) and 7.8 Ti–O (2.04 Å) bonds per nm², for the two new faces together.", "The slab's two sides differ, so its energy and stress are their means, and any pair of numbers is in the order of the terminations.", "The slab is bare and stoichiometric. A learned potential (PET-OMat) chose its cut and starting positions, from which r²SCAN relaxed it, with its middle held. A reconstruction may have been missed, and no other thickness was tried."], "values": {"mean_surface_energy_J_per_m2": 2.57, "work_function_eV": [2.97, 3.53], "mean_tensile_surface_stress_averaged_over_directions_N_per_m": 1.0, "outer_atoms_move_out_from_slab_middle_A": [{"Ti": {"least": -0.27, "greatest": -0.12}, "O": -0.04}, {"Ti": -0.17}]}, "structure": {"cell": {"a": 4.453, "b": 5.782, "c": 8.222}, "sites": [["Ti", "1a", 0, 0, 0], ["Ti", "1d", 0.5, 0, 0.5], ["Ti", "1e", 0, 0.5, 0], ["Ti", "1h", 0.5, 0.5, 0.5], ["Ti", "4u", 0, 0.2522, 0.3269], ["Ti", "4v", 0.5, 0.2507, 0.175], ["O", "1b", 0.5, 0, 0], ["O", "1c", 0, 0, 0.5], ["O", "1f", 0.5, 0.5, 0]], "relaxed_in": "r²SCAN", "starting_structure": "a calculated one from the Open Quantum Materials Database", "slab": {"atoms": 30, "thickness_A": 16.4, "surface_cell": {"a": 4.45, "b": 5.78, "gamma": 90.0}}}, "ground_state": {"method": "r²SCAN", "program": "dft", "energy_above_hull_meV_per_atom": 16, "magnetic_order": "none"}, "notes_on_the_results": {"notes": ["Another cut of this face gives 2.54 J/m².", "The remaining notes are on the crystal's structure and ground state.", "Another structure of this formula, one built by analogy with a form of Zr₄O, in space group R-3, lies 9 meV per atom below the crystal."]}, "run_times": {"this_property": ["The learned potential PET-OMat, first guess at the structure, which DFT may not use (15 atoms): 12 s on 4 vCPUs (AMD EPYC).", "The learned potential PET-OMat, screening and relaxations of candidate slabs, 3 runs (at most 112 atoms): from 54 s (1 face) to 4.0 min (15 faces) on 16 vCPUs (Intel Xeon), summing to 6.5 min.", "r²SCAN relaxation in a fixed cell, 4 runs (cell with vacuum): from 1.8 min (30 atoms, 63 k-points, 6 steps) to 5.2 min (45 atoms, 36 k-points, 5 steps) on 16 vCPUs (Intel Xeon), summing to 12 min.", "r²SCAN single point, 8 runs: from 33 s (15 atoms, 1,040 k-points) to 5.0 min (60 atoms, 70 k-points, cell with vacuum) on 16 vCPUs (Intel Xeon), summing to 15 min.", "Together these used 9.0 vCPU-hours.", "These runs were for 4 cuts of its faces together."]}}